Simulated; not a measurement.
{"formula": "CeAgOTe", "space_group": "P4/nmm", "property": "effective masses", "method": {"name": "r²SCAN without spin–orbit coupling or phonons, as the bare bands' conductivity masses, averaged over each edge's carriers at 300 K", "program": "The DFT code and BoltzTraP2 26.3.1"}, "notes": ["A carrier's mass is the harmonic mean over directions.", "The distance to the next band is the least at one k-point, among the states within 0.1 eV of the edge.", "The masses are averaged over magnetic domains.", "Spin–orbit coupling on its heavy atoms can change the masses markedly.", "The moments are held in their order, which a real crystal may have lost at 300 K. Another order, even of nearly the same energy, can halve or double a heavy mass.", "Values are capped at 50 mₑ. A heavier mass is only rough, and the interpolation's noise can make it far too light.", "The remaining notes are on the crystal's structure and ground state.", "r²SCAN leaves the 4f electron of trivalent Ce at the Fermi level, which can make an insulator a metal. A partly filled 4f shell has several states in r²SCAN, and a calculation can end in one that is up to 0.1 eV per atom above the lowest.", "Beside the open 4f shell of trivalent Ce, Eu or Yb, the gap in r²SCAN usually opens at the 4f levels, and was 4 to 8 times too narrow in our tests on five oxides.", "r²SCAN can choose the wrong magnetic order, or give one to a crystal that really has none."], "caution": "Some of these results are doubtful; see the notes after them.", "values": {"electron_mass_mₑ": 4.1, "electron_masses_by_direction_mₑ": {"in the ab plane": 2.9, "along c": 24}, "electron_density_of_states_mass_mₑ": 4.4, "effective_density_of_conduction_states_at_300_K_per_cm3": 2.3e+20, "distance_to_the_next_conduction_band_of_its_spin_eV": 0.01, "hole_mass_mₑ": "over 50", "hole_masses_by_direction_mₑ": {"in the ab plane": "over 50", "along c": 37}, "hole_density_of_states_mass_mₑ": 27, "effective_density_of_valence_states_at_300_K_per_cm3": 3.4e+21, "distance_to_the_next_valence_band_of_its_spin_eV": 0.0}, "structure": {"origin_choice": 2, "cell": {"a": 4.196, "c": 9.965}, "sites": [["Ag", "2a", 0.75, 0.25, 0], ["Ce", "2c", 0.25, 0.25, 0.3853], ["O", "2b", 0.75, 0.25, 0.5], ["Te", "2c", 0.25, 0.25, 0.7991]], "relaxed_in": "r²SCAN", "starting_structure": "a calculated one from the Open Quantum Materials Database"}, "ground_state": {"method": "r²SCAN", "program": "dft", "energy_above_hull_meV_per_atom": 0, "magnetic_order": "antiferromagnetic", "kind_of_order_is_decided_in_this_method": false}, "notes_on_the_results": {"notes": ["Holes: 80 mₑ in the ab plane and 37.4 along c, with a harmonic mean of 58. Their density-of-states mass, with all bands and valleys, is 26.5 mₑ. At the edge's own wavevector, the next band of its spin lies 0.06 eV lower. Among the states within 0.1 eV of the edge, that vertical distance falls to zero.", "The gap of these bands, 0.74 eV, is well under HSE06's, 2.37, so their edges may be other states than the real ones, or have other shapes.", "The conduction band may be cerium's 4f, which r²SCAN misplaces.", "The magnetic cell is twice as large as the crystal's primitive cell. That folds the bands, so the next band can be the same one, brought from another wavevector.", "The remaining notes are on the crystal's structure and ground state.", "The magnetic order is undecided, since the states that were compared may fill their orbitals differently.", "In its magnetic order, a distortion shifts atoms by up to 0.02 Å, which is averaged out in the structure that is given."], "on_the_method": {"known_error": "We have no test on magnets or on bands as narrow as its electrons' and holes', whose masses depend strongly on the functional, and whose real carriers often hop as small polarons."}}, "run_times": {"this_property": ["r²SCAN single point with band energies, 6 runs (16 atoms, 120 k-points, spin-polarised): from 2.2 min (bands at 2 k-points) to 9.4 min (bands at 320 k-points) on 16 vCPUs, summing to 27 min.", "BoltzTraP2, band interpolation and Boltzmann transport (16 atoms, 18 bands, 171 irreducible k-points): 8 s on 4 vCPUs (Intel Xeon).", "Together these used 7.2 vCPU-hours."]}}